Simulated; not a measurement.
{"formula": "C15H10MnO7", "space_group": "C2/c", "property": "magnetic ordering temperature, exchange couplings and magnons", "method": {"name": "r²SCAN+rVV10 fit to collinear orders' energies, with a classical Monte Carlo", "program": "The DFT code and UppASD 6.0.2", "known_error": "On insulators in our tests, it came within a quarter of the measured ordering temperature for 8 of 17, and was mostly too high."}, "notes": ["These values belong to the calculated collinear order, which may well not be the real one, and another order would have others.", "The couplings are from the energies of collinear orders, with the relaxed crystal held. 12 runs were made, in cells of up to 132 atoms. The k-meshes have 10 to 20 points.", "The magnons are from linear spin-wave theory without anisotropy.", "The Curie–Weiss temperature is much rougher than an ordering temperature, and can have the wrong sign where couplings compete.", "A coupling's neighbours are the number of such pairs that an atom of its first site has, on average.", "With the same couplings, quantum spins S would have mean-field and Curie–Weiss temperatures (S + 1)/S times as large as these classical ones.", "For Cr, Mn, Fe and Ni, r²SCAN's couplings are about 1.2 to 2.2 times too strong (judging by Alaei et al., arXiv:2504.15764). Classical spins order too low, which partly hides that in the temperature.", "The remaining notes are on the crystal's structure and ground state.", "Without a U, the gap in r²SCAN+rVV10 of a compound with moments on an open d shell can be several times too narrow.", "r²SCAN+rVV10 can choose the wrong magnetic order, or give one to a crystal that really has none."], "caution": "Some of these results are doubtful; see the notes after them.", "structure": {"cell": {"a": 26.829, "b": 7.208, "c": 6.717, "beta": 96.64}, "sites": [["Mn", "4c", 0.25, 0.25, 0], ["H", "8f", 0.0491, 0.0572, 0.7514], ["H", "8f", 0.1054, 0.2835, 0.2119], ["H", "8f", 0.1387, 0.1335, 0.7361], ["H", "8f", 0.2048, 0.1032, 0.5702], ["H", "8f", 0.2351, 0.0913, 0.3893], ["C", "4e", 0, 0.3453, 0.25], ["C", "8f", 0.0272, 0.345, 0.7439], ["C", "8f", 0.0436, 0.47, 0.2364], ["C", "8f", 0.0611, 0.2002, 0.7432], ["C", "8f", 0.093, 0.426, 0.2209], ["C", "8f", 0.1113, 0.2441, 0.7319], ["C", "8f", 0.1273, 0.4279, 0.7169], ["C", "8f", 0.1806, 0.4686, 0.6944], ["O", "4e", 0, 0.1766, 0.25], ["O", "8f", 0.1928, 0.3683, 0.1559], ["O", "8f", 0.2119, 0.0194, 0.4634], ["O", "8f", 0.2122, 0.3336, 0.7139]], "relaxed_in": "r²SCAN+rVV10", "starting_structure": "a measured one from the Crystallography Open Database"}, "values": {"neel_temperature_K": 13, "mean_field_temperature_K": 24, "curie_weiss_temperature_K": -27, "model_keeps_the_order": true, "magnon_bandwidth_meV": 2.6, "fastest_magnon_speed_km_per_s": 1.3, "slowest_magnon_speed_km_per_s": 0.87, "mean_spins_with_what_they_induce_μB": {"Mn": 5.0}, "chief_couplings": [{"pair": "Mn–Mn", "distance_Å": 4.93, "neighbours": 4, "spins": "opposed", "J_meV": -1.59}, {"pair": "Mn–Mn", "distance_Å": 7.21, "neighbours": 2, "spins": "parallel", "J_meV": -0.16}, {"pair": "Mn–Mn", "distance_Å": 13.45, "neighbours": 2, "spins": "opposed", "J_meV": -0.09}]}, "ground_state": {"method": "r²SCAN+rVV10", "program": "dft", "energy_above_hull_meV_per_atom": 168, "magnetic_order": "antiferromagnetic"}, "notes_on_the_results": {"notes": ["They are fitted to E = −Σ J e·e over pairs of unit vectors, so a positive J favours parallel spins. There are 4 couplings, out to 13.4 Å, which take in those of longer bonds. Of the couplings, 1 is too small to tell from none, and taken as none. The fit misses the energies by 0.09 meV per spin, where those energies span 6.6 meV per spin. So large a misfit could hide weak couplings that matter, so the results are rough.", "All of one atom's couplings add up to: Mn +6.20 meV. In such a sum each counts as positive where it favours this order. In the model, parallel spins lie 6.5 meV per spin above this order, with the structure held.", "In the model this order is stable against every small turn, so no spiral, canting or other order lies lower."]}, "run_times": {"this_property": ["r²SCAN+rVV10 single point, 12 runs (spin-polarised): from 18 s (66 atoms, 20 k-points) to 42 s (132 atoms, 12 k-points) on 16 vCPUs (AMD EPYC), summing to 6.0 min.", "UppASD, classical Heisenberg Monte Carlo temperature scan with the model's ground state and spin waves (2 spins and 8 couplings per cell, supercells of some thousands of spins): 19 s on 16 vCPUs (Intel Xeon).", "Together these used 1.7 vCPU-hours."]}}